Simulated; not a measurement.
{"formula": "Mg5SeS4", "space_group": "I4/mmm", "property": "point defect", "of": {"defect": "S on Se's site"}, "method": {"name": "DD-RSH-CAM supercell at one k-point, with the atoms held where r²SCAN left them after a search in PBEsol, and corrected for its size", "program": "VASP 6.6.1, with our DFT code for the band gap and the permittivities, and pydefect 0.10.1 for the correction", "known_error": "This sort of defect wasn't checked systematically, but donors' levels deeper than 0.1 eV were 0.4 eV from measured ones on average, and anion vacancies' 0.2 eV."}, "notes": ["Charges from +2 to −2 were calculated, in a supercell of 90 atoms whose images lie 11.2 Å apart. There, at one mean-value k-point, away from Γ, VASP relaxed 16 defect structures with PBEsol, and then, with r²SCAN, the best at each charge that the defect held. A relaxation stops, often at its first step in the second functional, once it is predicted to gain under 4 meV more in the first or 8 meV in the second, and that gain is counted. One that runs out of steps may have up to 50 meV left. The size correction (after Kumagai and Oba) uses a static permittivity of 15.5 to 15.9 by axis.", "An electron that might trap itself beside it wasn't sought. Only the nearest neighbours are listed, so longer bonds may be left out.", "The remaining notes are on the crystal's structure and ground state.", "The gap in r²SCAN is typically 20 to 30% too narrow, by our tests."], "caution": "Some of these results are doubtful; see the notes after them.", "structure": {"cell": {"a": 3.722, "c": 26.274}, "sites": [["Mg", "2a", 0, 0, 0], ["Mg", "4e", 0, 0, 0.2003], ["Mg", "4e", 0, 0, 0.3964], ["Se", "2b", 0, 0, 0.5], ["S", "4e", 0, 0, 0.1018], ["S", "4e", 0, 0, 0.2989]], "relaxed_in": "r²SCAN", "starting_structure": "a calculated one from the Alexandria database"}, "values": {"host_band_gap_eV": 4.11, "stable_charges": [2, 0], "further_charges_may_be_stable": true, "transition_levels": [{"charges": "+2/0", "above_valence_band_eV": 0.31, "below_conduction_band_eV": 3.8}]}, "ground_state": {"method": "r²SCAN", "program": "our DFT code", "energy_above_hull_meV_per_atom": 13, "magnetic_order": "none"}, "notes_on_the_results": {"notes": ["VASP then ran DD-RSH-CAM on three of the defect's structures and on the perfect cell, with the atoms held. Those are the states that were stable in r²SCAN or might become so, and the hybrid hasn't tested any other charge. The valence-band top is the perfect cell's highest level, moved by r²SCAN's step from its k-point to the true top, and the gap of 4.1 eV is DD-RSH-CAM's by our DFT code. DD-RSH-CAM's share of exact exchange falls from 100% at short range to 20% at long range, which is the inverse of the crystal's electronic permittivity, and is half way between at 0.4 Å.", "As the Fermi level rises through the gap, the defect's charge goes from +2 to 0. (+2/0) lies 0.31 eV above the valence-band top and 3.80 eV below the conduction-band bottom. It takes more than one electron at once, and there the charge +1 lies at most 0.31 eV higher (which is what a free hole adds to the charge of 0), so the size of any negative U isn't known. No negative state was found to be stable in the gap.", "Counting from the valence-band top, the study from r²SCAN's energies, in HSE06's gap of 3.5 eV, has (+1/0) at 0.09 eV. That puts (+1/0) 3.43 eV below HSE06's conduction-band bottom. That study's energy at a charge of +1 isn't plain r²SCAN's, whose self-interaction tends to spread a carrier. The trapped hole's energy is taken from its orbital, as calculated in the same structure without that carrier.", "At a charge of 0, it has 6 Mg at 2.57 to 2.67 Å, where Se had 6 Mg at 2.63 to 2.72 Å. At a charge of +2, it has 6 Mg at 2.55 to 2.77 Å, where Se had 6 Mg at 2.63 to 2.72 Å, and 2 S atoms have moved 0.8 Å off their sites, and two S have formed a bond of 2.17 Å.", "In DD-RSH-CAM some of the charge is in a band at a charge of +1, so that state is left out.", "A charge of +1 came out stable in r²SCAN, and here its energy is only an estimate, so the level that skips it may be false."]}, "run_times": {"this_property": ["Our DFT code, r²SCAN DFPT permittivity and Born charges with their ground state (10 atoms, 49 k-points, further k-points of its own for the field's response): 30 s on 4 vCPUs (AMD EPYC).", "Our DFT code, RPA@r²SCAN dielectric matrix at one q-point with its ground state (10 atoms, 9 k-points, 759 empty bands, 150 eV screening cutoff): 18 s on 16 vCPUs (AMD EPYC).", "Our DFT code, DD-RSH-CAM single point (10 atoms, 25 k-points): 15 s on 16 vCPUs (AMD EPYC).", "Our DFT code, DD-RSH-CAM's screened stand-in single point with band energies (10 atoms, 25 k-points, bands at 4 k-points): 30 s on 16 vCPUs (AMD EPYC).", "Our DFT code, r²SCAN single point (10 atoms, 49 k-points): 6 s on 4 vCPUs (AMD EPYC).", "Our DFT code, HSE06 single point with band energies (10 atoms, 25 k-points, bands at 4 k-points): 22 s on 16 vCPUs (AMD EPYC).", "Our DFT code, r²SCAN single point with band energies (10 atoms, 144 k-points, bands at 4 k-points): 6 s on 4 vCPUs (AMD EPYC).", "Our DFT code, r²SCAN DFPT Γ-point phonons, permittivity and Born charges with their ground state (10 atoms, 49 k-points, further k-points of its own for the field's response): 23 s on 16 vCPUs (Intel Xeon).", "pydefect, finite-size charge corrections, 22 runs: 2 to 7 s each on 4 vCPUs (AMD EPYC), summing to 69 s.", "Its runs, timed or not, include those on the perfect crystal, and the semilocal search for the defect's structures."]}}